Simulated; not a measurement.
{"formula": "YRh4Sn6", "space_group": "I-42m", "property": "Mössbauer parameters", "of": {"nucleus": "119Sn"}, "method": {"name": "r²SCAN", "program": "dft", "known_error": "In our tests its isomer shifts missed 27 measured ones by 0.12 mm/s on average, and its splittings were typically a quarter off, and too large for tin(II)."}, "notes": ["The parameters are for atoms at rest. Velocities are for the γ ray of 23.87 keV. The splitting has the sign of eQVzz, for the excited level's tabulated quadrupole moment Q of −132 mb (Stone, IAEA, INDC(NDS)-0833, 2021). A site's number counts its element's sites in the structure's order.", "The isomer shift is against CaSnO₃ or SnO₂, from the density at the nucleus by a straight line that is fitted to the measured shifts of 27 sites. How well it ranks similar crystals hasn't been tested.", "Spin–orbit coupling is left out, which can move the gradients at and beside Sn. In our tests it moved some heavy elements' by next to nothing, and Bi's in Bi₂Se₃ by over half."], "structure": {"cell": {"a": 6.937, "c": 9.663}, "sites": [["Y", "2a", 0, 0, 0], ["Rh", "8i", 0.1861, 0.1861, 0.4228], ["Sn", "4c", 0, 0.5, 0], ["Sn", "8i", 0.1645, 0.1645, 0.7028]], "relaxed_in": "r²SCAN", "starting_structure": "a calculated one from the Open Quantum Materials Database"}, "values": {"sites": {"Sn1": {"isomer_shift_mm_per_s": 1.77, "quadrupole_splitting_mm_per_s": -2.5, "Vzz_1e21_V_per_m2": 29.9, "asymmetry": 0.21, "Vzz_axis": "along c"}, "Sn2": {"isomer_shift_mm_per_s": 1.89, "quadrupole_splitting_mm_per_s": 1.93, "Vzz_1e21_V_per_m2": -23.2, "asymmetry": 0.09, "Vzz_axis": "towards a neighbouring Rh"}}, "mean_isomer_shift_mm_per_s": 1.85}, "ground_state": {"method": "r²SCAN", "program": "dft", "energy_above_hull_meV_per_atom": 0, "magnetic_order": "none"}, "notes_on_the_results": {"notes": ["By Löwdin's projections, Sn1's valence shell holds 1.37 s and 2.63 p electrons, of which the p orbital along the axis of Vzz holds 0.66 electrons, and the two across it 0.98 each on average; Sn2's valence shell holds 1.42 s and 2.62 p electrons, of which the p orbital along the axis of Vzz holds 1.01 electrons, and the two across it 0.80 each on average. These counts move charge from anions to cations, so they compare only between sites with like neighbours, and to about 0.03 electron. In our tests such counts followed large changes of a gradient, but not always those of about 10%. In a few test crystals an s electron was worth about +3.6 mm/s of shift, and a p electron −0.4."]}, "run_times": {"this_property": ["r²SCAN single point with electric field gradients (11 atoms, 10×10×10 k-mesh): 17 s on 16 vCPUs (AMD EPYC).", "r²SCAN single point with electric field gradients (11 atoms, 7×7×7 k-mesh): 24 s on 4 vCPUs (AMD EPYC).", "r²SCAN single point (11 atoms, 7×7×7 k-mesh): 36 s on 4 vCPUs (AMD EPYC).", "Together these used 8.5 vCPU-minutes."]}}